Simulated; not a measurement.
{"formula": "Ag2ZrF6", "space_group": "C2/c", "property": "band gap", "method": {"name": "HSE06, without phonons or spin–orbit coupling, but for the values that name the coupling", "program": "dft"}, "notes": ["Coordinates of k are in the reciprocal axes of the conventional cell."], "caution": "The crystal's structure or ground state is in some doubt; see the notes after the results.", "structure": {"cell": {"a": 6.363, "b": 10.996, "c": 6.768, "beta": 94.29}, "sites": [["Ag", "8f", 0.0105, 0.1618, 0.0085], ["Zr", "4e", 0, 0.5489, 0.25], ["F", "8f", 0.0436, 0.3969, 0.0535], ["F", "8f", 0.1964, 0.2995, 0.7255], ["F", "8f", 0.1986, 0.0118, 0.6766]], "relaxed_in": "r²SCAN", "starting_structure": "a guess, made by putting other elements into another crystal's structure, and relaxing or resizing it with learned potentials"}, "values": {"band_gap_eV": 4.25, "gap_type": "indirect", "valence_top_at": "zone-boundary point k = (0, 1, 0)", "conduction_bottom_at": "Γ", "least_direct_gap_eV": 4.3, "least_direct_gap_at": "Γ", "band_gap_with_spin_orbit_eV": 4.17}, "ground_state": {"method": "r²SCAN", "program": "dft", "energy_above_hull_meV_per_atom": 0, "band_gap_eV": 2.72, "magnetic_order": "none"}, "notes_on_the_results": {"notes": ["The gap with spin–orbit coupling is HSE06's, less the 0.08 eV that the coupling takes from the gap in r²SCAN on this structure.", "The remaining notes are on the crystal's structure and ground state.", "Learned potentials relaxed some other structures of this formula and put them higher, and DFT didn't calculate them, so one may still be lower."], "on_the_method": {"known_error": "In our tests on ten ionic halides to which it gave 4 to 6 eV, HSE06 was 1.1 to 2.6 eV narrower than the measured band gap."}}, "run_times": {"this_property": ["HSE06 single point with band energies (18 atoms, 45 k-points, bands at 7 k-points): 32 s on 16 vCPUs (AMD EPYC).", "r²SCAN+SOC single point with band energies (18 atoms, 45 k-points, with a search for the band edges over many further k-points): 22 s on 16 vCPUs (AMD EPYC).", "Together these used 14 vCPU-minutes.", "Of these, the runs added for a study of the band edges with spin–orbit coupling (methods run: r²SCAN+SOC) used 5.9 vCPU-minutes.", "A calculation may also rest on runs that weren't added for it."]}}